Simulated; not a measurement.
{"formula": "Y2Pt4GaGe3", "space_group": "P-4m2", "property": "electric field gradients and quadrupole couplings", "method": {"name": "r²SCAN", "program": "dft", "known_error": "In our tests on 74 crystals, 83 quadrupole couplings of various elements lay typically 10% from the measured ones, and within 25% four times in five, though small ones can be far off."}, "notes": ["Spin–orbit coupling is left out, which can move the gradients at and beside Pt. In our tests it moved some heavy elements' by next to nothing, and Bi's in Bi₂Se₃ by over half."], "caution": "Some of these results are doubtful; see the notes after them.", "structure": {"cell": {"a": 4.238, "c": 10.217}, "sites": [["Y", "2g", 0, 0.5, 0.2506], ["Pt", "1a", 0, 0, 0], ["Pt", "1b", 0.5, 0.5, 0], ["Pt", "2g", 0, 0.5, 0.6312], ["Ga", "1c", 0.5, 0.5, 0.5], ["Ge", "1d", 0, 0, 0.5], ["Ge", "2g", 0, 0.5, 0.8667]], "relaxed_in": "r²SCAN", "starting_structure": "a calculated one from the Alexandria database"}, "values": {"sites": null}, "ground_state": {"method": "r²SCAN", "program": "dft", "energy_above_hull_meV_per_atom": 4, "magnetic_order": "none"}, "notes_on_the_results": {"notes": ["The gradients are for atoms at rest. Vzz is the tensor's principal value of largest size, in 10²¹ V/m², and η its asymmetry. A site's number counts its element's sites in the structure's order. None is given as a value, since a gradient at Pt didn't settle.", "The gradient at Pt1 didn't settle, since its Vzz of about +0.21 changes by 0.40 on a coarser mesh of k-points.", "The gradient at Pt2 didn't settle, since its Vzz of about +0.25 changes by 0.22 on a coarser mesh of k-points.", "At Pt3, Vzz = −3.19 at right angles to c and η = 0.65.", "By Löwdin's projections, Pt3's d orbitals hold 8.98 electrons, and dxy + dx²−y² − (dxz + dyz)/2 − dz² is +0.02, with z along the axis of Vzz. These counts move charge from anions to cations, so they compare only between sites with like neighbours, and to about 0.03 electron. A positive imbalance makes Vzz more positive, but uneven p orbitals, which aren't counted, often outweigh it.", "Vzz at other sites: Y +2.70, Ga −4.21, Ge1 −3.00, Ge2 −2.39.", "At another element's site that isn't called unsure, a coarser mesh of k-points may change the gradient by up to a quarter, or by 0.04 × 10²¹ V/m² where it is small."]}, "run_times": {"this_property": ["r²SCAN single point with electric field gradients (10 atoms, 2,250 k-points, 800 eV cutoff): 77 s on 16 vCPUs (AMD EPYC).", "r²SCAN single point with electric field gradients (10 atoms, 1,024 k-points, 800 eV cutoff): 2.5 min on 4 vCPUs (AMD EPYC).", "r²SCAN single point (10 atoms, 486 k-points): 34 s on 4 vCPUs (AMD EPYC).", "Together these used 33 vCPU-minutes."]}}